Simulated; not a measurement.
{"formula": "InSe", "space_group": "R3m", "property": "large polarons", "method": {"name": "r²SCAN+rVV10, by Fröhlich's model and Feynman's solution of it, from the band masses, the Born charges and the vibrations at Γ, with the response to a field in r²SCAN", "program": "dft", "known_error": "In our tests on six simple semiconductors and halides, the electrons' coupling lay within 20% of the value that follows from measurements in five (listed by Devreese, arXiv:cond-mat/0004497) and was half of it in CuCl (whose measured phonon we took from memory), and holes, edges of d or f bands and compounds of Pb, Bi or Po weren't tested."}, "notes": ["Spin–orbit coupling is left out. Where an edge is made of the levels of In or Se, other than s levels, it can change that carrier's mass severalfold, and the other values change with the mass.", "Masses are in electron masses, at the polar phonons' energy from each band edge, and α is the Fröhlich coupling. The model leaves out short-range forces, which can trap a carrier whatever its α.", "Here k is in the reciprocal vectors of the cell that is given."], "caution": "Some of these results are doubtful; see the notes after them.", "values": {"electron_frohlich_coupling": 0.271, "electron_polaron_binding_meV": 7.0, "electron_polaron_mass_m_e": 0.12, "hole_frohlich_coupling": 0.566, "hole_polaron_binding_meV": 15, "hole_polaron_mass_m_e": 0.3, "mean_longitudinal_polar_phonon_meV": 26}, "structure": {"cell": {"a": 4.019, "c": 25.252}, "sites": [["In", "3a", 0, 0, 0], ["In", "3a", 0, 0, 0.1103], ["Se", "3a", 0, 0, 0.2832], ["Se", "3a", 0, 0, 0.4938]], "relaxed_in": "r²SCAN+rVV10", "starting_structure": "a calculated one from the Materials Project"}, "ground_state": {"method": "r²SCAN+rVV10", "program": "dft", "energy_above_hull_meV_per_atom": 0, "magnetic_order": "none"}, "notes_on_the_results": {"notes": ["ε∞ is 7.23 and ε₀ is 9.68, and 1/ε∞ − 1/ε₀, as a mean over directions, is 0.0340. The longitudinal polar modes that screen most lie at about 26 meV.", "Electrons, at the zone-boundary point k = (0, 0, 1.5): the conductivity mass is 0.12, and α uses ⟨√m⟩² = 0.12. Summed over the polar modes, α is 0.27, and with a mean phonon of 26 meV the length √(ħ/2mω) is 35.9 Å. The polaron is bound by 7.0 meV, and its mass is 0.12.", "Holes, at the zone-boundary point k = (0, 0, 1.5): the conductivity mass is 0.25, and α uses ⟨√m⟩² = 0.43. Summed over the polar modes, α is 0.57, and with a mean phonon of 26 meV the length √(ħ/2mω) is 18.4 Å. The polaron is bound by 14.7 meV, and its mass is 0.30. With the band's anisotropy, the coupling adds to the polaron's mass, to first order, as α = 0.89 would in a round band. By direction and band, the masses run from about 0.078 to 1.7 or more, so one mass stands for them only roughly.", "Each band within 0.12 eV of an edge is calculated out to 0.4 Å⁻¹ from it, and interpolated smoothly between the calculated directions. The conductivity mass is from the carriers' mean squared speed in those bands, by Boltzmann's weights. Their kT is set to two fifths of the phonons' energy, so that a parabolic band's current would be carried at that energy.", "For the coupling and the range of masses, a band is taken as a parabola in each direction, which understates α and the polaron's mass where it flattens further out. Where it doesn't reach the phonons' energy, the parabola is fitted where it comes nearest to that, and is rough. In the coupling, a split-off band counts by its Boltzmann factor at 300 K, or is left out if it's over 0.04 eV away and flat in some direction. A polaron's mass is the conductivity mass times the factor that Feynman's whole solution gives for the ellipsoid that best fits its band.", "With so narrow a calculated gap, ε∞ and a light band's mass can be far off, and the polarons' values with them.", "The remaining notes are on the crystal's structure and ground state.", "At its size, the gap in r²SCAN+rVV10 is typically 20 to 40% too narrow, by our tests, and can be under half the real one."]}, "run_times": {"this_property": ["r²SCAN+rVV10 finite-difference Γ-point phonons with their ground state (4 atoms, 242 k-points): 2.0 min on 16 vCPUs (AMD EPYC).", "r²SCAN DFPT permittivity and Born charges with their ground state (4 atoms, 242 k-points, 2,304-point k-mesh for the field's response in a reduced basis): 5.3 min on 16 vCPUs (AMD EPYC).", "r²SCAN+rVV10 single point with band energies (4 atoms, 242 k-points, bands at 56 k-points): 11 s on 4 vCPUs (AMD EPYC).", "Together these used 2.0 vCPU-hours."]}}